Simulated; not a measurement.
{"formula": "Mg6Pd5Cu", "space_group": "Immm", "property": "electric field gradients and quadrupole couplings", "method": {"name": "r²SCAN", "program": "dft", "known_error": "In our tests on 74 crystals, 83 quadrupole couplings of various elements lay typically 10% from the measured ones, and within 25% four times in five, though small ones can be far off."}, "caution": "Some of these results are doubtful; see the notes after them.", "values": {"sites": null}, "structure": {"cell": {"a": 4.477, "b": 6.247, "c": 13.432}, "sites": [["Mg", "4g", 0, 0.2495, 0], ["Mg", "8l", 0, 0.2503, 0.333], ["Pd", "2b", 0, 0.5, 0.5], ["Pd", "4i", 0, 0, 0.1661], ["Pd", "4j", 0.5, 0, 0.335], ["Cu", "2c", 0.5, 0.5, 0]], "relaxed_in": "r²SCAN", "starting_structure": "a calculated one from the Alexandria database"}, "ground_state": {"method": "r²SCAN", "program": "dft", "energy_above_hull_meV_per_atom": 14, "magnetic_order": "none"}, "notes_on_the_results": {"notes": ["The gradients are for atoms at rest. Vzz is the tensor's principal value of largest size, in 10²¹ V/m², and η its asymmetry. C_Q is the size of eQVzz/h, for ⁶³Cu, which has spin 3/2 and Q = −220 mb (Stone, IAEA, INDC(NDS)-0833, 2021). A site's number counts its element's sites in the structure's order. None is given as a value, since a gradient at Cu didn't settle.", "The gradient at Cu didn't settle, since its Vzz of about +0.18 changes by 0.06 on a coarser mesh of k-points.", "Vzz at other sites: Mg1 −0.31 (with η = 0.90, so of unsure sign), Mg2 +0.30, Pd1 +1.55, Pd2 −0.83, Pd3 −1.65. Vzz at Pd2 is unsure, since it changes much with the k-points.", "At another element's site that isn't called unsure, a coarser mesh of k-points may change the gradient by up to a quarter, or by 0.04 × 10²¹ V/m² where it is small.", "The remaining notes are on the crystal's structure and ground state.", "The crystal's relaxation began in space group C2/m with 12 atoms in the primitive cell, and ended within 0.03 Å of the higher symmetry of space group Immm."]}, "run_times": {"this_property": ["r²SCAN single point with electric field gradients, 2 runs (12 atoms): 13 s (480 k-points) and 41 s (960 k-points) on 16 vCPUs."]}}